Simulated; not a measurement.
{"formula": "Sc8CP3S4", "space_group": "R-3m", "property": "optical response and colour of a metal", "method": {"name": "r²SCAN", "program": "dft", "known_error": "In our tests on 21 metals, its reflectance near 633 nm missed the measured one by 4 percentage points in the median, but by 19 to 28 in copper, TiN and AuAl₂, and in an earlier test by 38 in VN."}, "notes": ["The spectrum is that of independent particles, without local fields or spin–orbit coupling. The free electrons' damping isn't calculated, but taken as 0.1 eV. The transitions between bands are smeared by 0.1 eV, and their lifetimes, which would smooth peaks and dips, are left out.", "A reflectance is a flat surface's at normal incidence, and the colour is that of its mirror reflection in daylight. They and ε are means over polarisations. The film is free-standing and has that mean ε, and the sunlight is AM1.5G. The sphere is far smaller than the wavelength, and a value for a range is a mean over photon energy.", "The lowest plasmon is taken as the first energy at which ε₁ rises through zero with an ε₂ under 2, or under 5 if that zero is sharp. The strongest peak of energy loss can lie far higher."], "values": {"unscreened_plasma_energy_of_free_electrons_eV": 4.26, "least_unscreened_plasma_energy_over_polarisations_eV": 3.95, "polarisation_of_plasmon_and_onset": "across c", "lowest_plasmon_eV": 1.4, "interband_onset_eV": null, "width_of_clear_window_above_plasmon_eV": 0.0, "reflectance_percent": {"450 nm": 34, "550 nm": 31, "633 nm": 28, "650 nm": 27}, "permittivity_at_633_nm": {"ε1": 7.8, "ε2": 5.2}, "interband_ε2": {"0.5 eV": 7.1, "0.75 eV": 3.5, "1 eV": 2.8, "1.25 eV": 2.0, "1.5 eV": 1.8, "2 eV": 5.2, "3 eV": 8.0, "5 eV": 8.2}, "colour_CIELAB": {"L*": 63, "a*": -3, "b*": -4, "C*": 5}, "sunlight_absorbed_by_an_opaque_piece_percent": 60, "daylight_through_a_10_nm_film_percent": 49, "width_of_hyperbolic_range_eV": 0.0, "absorption_of_a_small_sphere_in_water_um2_per_um3": {"400 to 700 nm": 12, "700 to 1350 nm": 16}, "mean_interband_ε2_from_800_to_2500_nm": 2.9}, "structure": {"cell": {"a": 7.335, "c": 18.099}, "sites": [["Sc", "6c", 0, 0, 0.2528], ["Sc", "18h", 0.1553, 0.8447, 0.0754], ["C", "3a", 0, 0, 0], ["P", "9e", 0.5, 0, 0], ["S", "3b", 0, 0, 0.5], ["S", "9d", 0.5, 0, 0.5]], "relaxed_in": "r²SCAN", "starting_structure": "a calculated one from the Alexandria database"}, "ground_state": {"method": "r²SCAN", "program": "dft", "energy_above_hull_meV_per_atom": 28, "magnetic_order": "none"}, "notes_on_the_results": {"notes": ["The free electrons' plasma energy is 4.26 eV (4.4 across c and 4.0 along c). The plasmon is given for light polarised across c, where the crystal conducts best. With the transitions between bands, the lowest plasmon lies at 1.40 eV, where that polarisation's ε₁ rises through zero and ε₂, with the free electrons' part, is 2.2. With such a loss a zero counts only if its width is under a fifth of its energy, and this one's width is 0.24 eV, which depends on the assumed damping. By axis, the lowest plasmons are: 1.40 eV across c and none under 8 eV (a zero at 1.29 eV is too damped) along c.", "Up to 8 eV, the mean ε₂ of the transitions between bands has local peaks of 9.1 at 2.6 eV and 8.7 at 5.2 eV. For light polarised across c, the ε₂ of the transitions between bands is already over 1 at 0.3 eV, the lowest energy that is looked at, so no onset is given. It is over 1 at the plasmon, so no clear window, in which it would stay under 1, opens there.", "At 633 nm, depending on the polarisation, it reflects 27% across c and 29% along c, a contrast of 2 points.", "Between 0.5 and 5 eV, a small sphere of it in water absorbs with its most prominent peak at 1.24 eV, where its cross-section for each volume is 42 μm² per μm³ and ε is −3.4 + 2.6i for the polarisation that absorbs most. The sphere's plasmon needs ε₁ near −3.5 and a small ε₂.", "From 6.13 eV to 6.95 eV, ε₁ is negative for one polarisation and positive for another, and that is the widest of several such stretches. But to count as hyperbolic it has to be larger in size than ε₂ in both, and no such range is 0.05 eV wide. Within that stretch it comes nearest at 6.58 eV, where ε is −0.72 + 5.9i across c and 0.73 + 6.1i along c."]}, "run_times": {"this_property": ["r²SCAN single point with independent-particle optics (16 atoms, 6×6×6 k-mesh, 190 bands, k·p interpolation between the k-points): 1.9 min on 4 vCPUs (AMD EPYC)."]}}